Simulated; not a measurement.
{"formula": "Nd3NiAlS7", "space_group": "P6_3", "property": "Bader charges", "method": {"name": "r²SCAN, with Bader's analysis of the density", "program": "our DFT code", "known_error": "In our tests on ten compounds of lanthanides with 4f in the core, our DFT code's charge on the lanthanide was 0.03 to 0.08 e higher than VASP's, and no other element's differed by more."}, "notes": ["Sites are numbered by element in the order of the structure's list, and are given only where an element's atoms differ by 0.05 e or more.", "A Bader charge is not an oxidation state: in a salt it's usually smaller, and in an alloy it also counts how the atoms share the space.", "Our own script averages the atoms' charges, and gives any maximum of the density on a bond between two like atoms of a non-metal or metalloid to those atoms.", "The remaining notes are on the crystal's structure and ground state.", "Nd is calculated as trivalent, with its 4f electrons held in the core, so their moment and levels are left out. Its PAW file is pslibrary's, regenerated with an added f projector that was set by agreement with VASP.", "r²SCAN can choose the wrong magnetic order, or give one to a crystal that really has none."], "caution": "The crystal's structure or ground state is in some doubt; see the notes after the results.", "structure": {"cell": {"a": 9.877, "c": 6.203}, "sites": [["Nd", "6c", 0.1538, 0.3759, 0], ["Ni", "2a", 0, 0, 0.3219], ["Al", "2b", "1/3", "2/3", 0.4237], ["S", "2b", "1/3", "2/3", 0.7821], ["S", "6c", 0.0952, 0.2264, 0.5834], ["S", "6c", 0.0943, 0.5709, 0.2787]], "relaxed_in": "r²SCAN", "starting_structure": "a calculated one from the Materials Project"}, "values": {"mean_charges_e": {"Nd": 1.99, "Ni": 0.82, "Al": 2.36, "S": -1.31}, "charges_of_unlike_sites_e": {"S1": -1.42, "S2": -1.17, "S3": -1.41}, "mean_basin_volumes_Å3": {"Nd": 18.7, "Ni": 10.6, "Al": 4.9, "S": 27.2}}, "ground_state": {"method": "r²SCAN", "program": "our DFT code", "energy_above_hull_meV_per_atom": 0, "magnetic_order_without_4f_moments": "antiferromagnetic"}, "notes_on_the_results": {"notes": ["The remaining notes are on the crystal's structure and ground state.", "Without a U, the gap in r²SCAN of a compound with moments on an open d shell can be several times too narrow."]}, "run_times": {"this_property": ["Our DFT code, r²SCAN single point with Bader charges (24 atoms, 96 k-points, spin-polarised): 49 s on 16 vCPUs (AMD EPYC)."]}}